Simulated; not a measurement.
{"formula": "RbCrIO6", "space_group": "C2", "property": "band gap and magnetic moments under pressure", "method": {"name": "r²SCAN, from cells of slightly less and more volume with the shape and atoms relaxed, at 0 K", "program": "dft", "known_error": "In our tests of r²SCAN on nine mostly stiff crystals without moments, the gap's dE/d ln V was on average 1.0 eV from the measured one and its dE/dP 7 meV per GPa, though a soft crystal's error per GPa can be many times that, and those tests say nothing of a magnet's slopes."}, "notes": ["The slopes leave out spin–orbit coupling, which can change them.", "The remaining notes are on the crystal's structure and ground state.", "r²SCAN can choose the wrong magnetic order, or give one to a crystal that really has none."], "caution": "Some of these results are doubtful; see the notes after them.", "values": {"gap_slope_with_pressure_meV_per_GPa": -3.3, "gap_slope_with_log_volume_eV": 0.15, "least_direct_gap_slope_with_log_volume_eV": 0.13, "log_moment_slope_with_log_volume": 0.14, "hydrostatic_bulk_modulus_GPa": 45.5}, "structure": {"cell": {"a": 5.165, "b": 8.669, "c": 6.369, "beta": 91.27}, "sites": [["Rb", "2a", 0, 0, 0], ["Cr", "2b", 0, 0.6754, 0.5], ["I", "2b", 0, 0.3318, 0.5], ["O", "4c", 0.1123, 0.4971, 0.6684], ["O", "4c", 0.189, 0.1921, 0.6681], ["O", "4c", 0.1979, 0.8023, 0.6698]], "relaxed_in": "r²SCAN", "starting_structure": "a calculated one from the Alexandria database"}, "ground_state": {"method": "r²SCAN", "program": "dft", "energy_above_hull_meV_per_atom": 67, "band_gap_eV": 1.0, "band_gap_with_spin_orbit_eV": 1.0, "magnetic_order": "antiferromagnetic"}, "notes_on_the_results": {"notes": ["With 2% less and more volume (steps of 0.02 in ln V), and the shape and atoms relaxed, in the same magnetic order, the pressure changes by +0.96 and −0.86 GPa, which is a bulk modulus of 45.5 GPa. Each 1% of volume changes a by 0.11%, b by 0.14% and c by 0.75%, and the angles too.", "The r²SCAN gap changes by −3 meV when squeezed and by +3 meV when stretched, so dE/d ln V is 0.15 eV and dE/dP is −3.3 meV per GPa.", "The least direct gap changes by −2 meV when squeezed and by +3 meV when stretched, so its dE/d ln V is 0.13 eV and its dE/dP is −2.9 meV per GPa.", "The integral of the spin density's size, which is 0.26 μB per atom, changes by −0.29% when squeezed and by +0.28% when stretched, so d ln m/d ln V is 0.14.", "A slope of under 1 eV in the volume is within the method's error, so even its sign is unsure.", "The remaining notes are on the crystal's structure and ground state.", "Without a U, the gap in r²SCAN of a compound with moments on an open d shell can be several times too narrow."]}, "run_times": {"this_property": ["r²SCAN relaxation in a fixed cell, 9 runs (18 atoms, 144 k-points, spin-polarised): from 67 s (1 step) to 3.0 min (7 steps) on 16 vCPUs (Intel Xeon), summing to 20 min.", "r²SCAN single point with band energies, 3 runs (18 atoms, 144 k-points, bands at 85 k-points, spin-polarised): 53 s to 1.8 min each on 16 vCPUs (Intel Xeon), summing to 3.6 min.", "Together these used 6.3 vCPU-hours."]}}